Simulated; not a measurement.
{"formula": "KMnO2", "space_group": "P2_1/m", "property": "refractive index and optical absorption", "method": {"name": "r²SCAN+U by independent particles, moved to HSE06's gap, without excitons, local fields, phonons or spin–orbit coupling", "program": "dft", "known_error": "We have no test on magnets, and in our tests on 54 other crystals with direct gaps over 1.2 eV, it missed the refractive index measured below the gap by 3% on average."}, "notes": ["In a magnet one shift for all transitions is crude, and those within an ion's own shell, which colour many such crystals, are missing. Its magnetic order, with its orbitals, has less symmetry than the given structure, and so adds to any difference between polarisations. Domains, or warmth, would average that part out.", "The onsets share the error of HSE06's gap. In our tests on 44 magnetic insulators of 3d metals, HSE06 missed the measured gap, mostly an edge of absorption, by 0.7 eV on average, and was usually too wide.", "Coordinates of k are in the reciprocal axes of the conventional cell.", "The remaining notes are on the crystal's structure and ground state.", "In our tests on oxides, the gap in r²SCAN with a U missed measured ones by 0.5 eV on average, and was about as often too wide as too narrow.", "r²SCAN+U can choose the wrong magnetic order, or give one to a crystal that really has none."], "caution": "The crystal's structure or ground state is in some doubt; see the notes after the results.", "values": {"refractive_index_at_long_wavelengths": 1.86, "electronic_permittivity": 3.46, "refractive_index_at_589_nm": 1.91, "refractive_index_at_589_nm_by_polarisation": {"at 26° from c": 1.73, "at 31° from a": 1.91, "along b": 2.07}, "birefringence_at_long_wavelengths": 0.295, "birefringence_at_589_nm": 0.335, "abbe_number": 25, "onset_of_direct_absorption_at_1_per_μm_eV": 4.09, "onset_above_band_gap_eV": 0.17, "onset_of_direct_absorption_at_10_per_μm_eV": 4.88, "direct_absorption_at_589_nm_per_μm": 0, "efficiency_of_an_ideal_solar_cell_0.5_μm_thick_by_direct_absorption_percent": 0.0}, "structure": {"cell": {"a": 6.239, "b": 11.32, "c": 10.107, "beta": 94.68}, "sites": [["K", "2e", 0.0767, 0.25, 0.178], ["K", "2e", 0.8325, 0.25, 0.5758], ["K", "4f", 0.0636, 0.6054, 0.1166], ["K", "4f", 0.1874, 0.0361, 0.4137], ["Mn", "2e", 0.3588, 0.25, 0.7201], ["Mn", "2e", 0.6214, 0.25, 0.272], ["Mn", "4f", 0.3637, 0.001, 0.7303], ["Mn", "4f", 0.4857, 0.1251, 0.0108], ["O", "2e", 0.2955, 0.25, 0.9452], ["O", "2e", 0.687, 0.25, 0.0547], ["O", "4f", 0.1646, 0.1213, 0.6691], ["O", "4f", 0.1921, 0.6276, 0.6587], ["O", "4f", 0.3078, 0.5018, 0.9424], ["O", "4f", 0.4235, 0.1222, 0.2289], ["O", "4f", 0.4318, 0.6263, 0.2666]], "relaxed_in": "r²SCAN+U (U = 1.7 eV on Mn)", "starting_structure": "a calculated one from the Materials Project"}, "ground_state": {"method": "r²SCAN+U", "program": "dft", "energy_above_hull_meV_per_atom": 0, "magnetic_order": "ferrimagnetic"}, "notes_on_the_results": {"notes": ["Every transition is moved up by 1.36 eV, which makes the least direct gap 3.93 eV, as in HSE06. That is also its band gap, to within 0.02 eV.", "The transition across r²SCAN+U's least direct gap, at the zone-boundary point k = (0.5, 0, 0), is weak: its Kane energy 2|p|²/m is 0.02 eV, as a mean over polarisations. That is summed over the 2 transitions within about 0.03 eV of the lowest. The first transition at that point whose mean Kane energy is 1 eV or more lies 1.20 eV higher.", "Some polarisation reaches 1 per μm at 4.01 eV, and at 4.42 eV all of them do, a spread of 0.40 eV. The first polarisation lies at 18° from c and the last at 8° from a, 84° apart.", "Up to 11 eV, the mean ε₂, smoothed by 0.1 eV, has peaks of 3.6 at 5.8 eV, 3.8 at 7.8 eV and 2.2 at 9.9 eV.", "The remaining notes are on the crystal's structure and ground state.", "Its opposed Mn moments are equal, as in an antiferromagnet, and it counts as ferrimagnetic only because no symmetry relates their sites.", "In its magnetic order, a distortion shifts atoms by up to 0.02 Å, which is averaged out in the structure that is given."]}, "run_times": {"this_property": ["HSE06 single point with band energies (48 atoms, 12 k-points, bands at 8 k-points, spin-polarised): 2.8 min on 32 vCPUs (Intel Xeon).", "r²SCAN+U single point with independent-particle optics (48 atoms, 60 k-points, 30-point k-mesh for the optics, 425 bands, k·p interpolation between the k-points, spin-polarised): 14 min on 16 vCPUs (Intel Xeon).", "r²SCAN+U single point with independent-particle optics (48 atoms, 60 k-points, 1 k-point for the optics, 137 empty bands, spin-polarised): 7.8 min on 16 vCPUs (Intel Xeon).", "Together these used 7.4 vCPU-hours."]}}